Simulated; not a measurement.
{"formula": "AgZn11Ga17", "space_group": "Cm", "property": "electric field gradients and quadrupole couplings", "method": {"name": "r²SCAN", "program": "dft", "known_error": "In our tests on 74 crystals, 83 quadrupole couplings of various elements lay typically 10% from the measured ones, and within 25% four times in five, though small ones can be far off."}, "notes": ["The gradients are for atoms at rest. Vzz is the tensor's principal value of largest size. A coupling is the size of eQVzz/h, for the isotope's tabulated quadrupole moment Q (Stone, IAEA, INDC(NDS)-0833, 2021). A site's number counts its element's sites in the structure's order."], "caution": "Some of these results are doubtful; see the notes after them.", "values": {"sites": {"Ag": {"Vzz_1e21_V_per_m2": -2.35, "asymmetry": 0.44}, "Zn1": {"Vzz_1e21_V_per_m2": 1.7, "asymmetry": 0.64, "isotope": "67Zn", "quadrupole_coupling_size_MHz": 5.01, "highest_NQR_line_MHz": 1.41}, "Zn2": {"Vzz_1e21_V_per_m2": 1.34, "asymmetry": 0.85, "isotope": "67Zn", "quadrupole_coupling_size_MHz": 3.95, "highest_NQR_line_MHz": 1.07}, "Zn3": {"Vzz_1e21_V_per_m2": -1.63, "asymmetry": 0.35, "isotope": "67Zn", "quadrupole_coupling_size_MHz": 4.8, "highest_NQR_line_MHz": 1.41}, "Zn4": {"Vzz_1e21_V_per_m2": -1.11, "asymmetry": 0.64, "isotope": "67Zn", "quadrupole_coupling_size_MHz": 3.27, "highest_NQR_line_MHz": 0.919}, "Zn5": {"Vzz_1e21_V_per_m2": 2.85, "asymmetry": 0.9, "isotope": "67Zn", "quadrupole_coupling_size_MHz": 8.39, "highest_NQR_line_MHz": 2.26}, "Zn6": {"Vzz_1e21_V_per_m2": -1.34, "asymmetry": 0.58, "isotope": "67Zn", "quadrupole_coupling_size_MHz": 3.97, "highest_NQR_line_MHz": 1.13}, "Ga1": {"Vzz_1e21_V_per_m2": -5.51, "asymmetry": 0.56, "Vzz_axis": "along its bonds to Ag and Ga", "isotope": "69Ga", "quadrupole_coupling_size_MHz": 22.8, "highest_NQR_line_MHz": 12.0}, "Ga2": {"Vzz_1e21_V_per_m2": -3.58, "asymmetry": 0.12, "Vzz_axis": "towards a neighbouring Ga", "isotope": "69Ga", "quadrupole_coupling_size_MHz": 14.8, "highest_NQR_line_MHz": 7.41}, "Ga3": {"Vzz_1e21_V_per_m2": -4.19, "asymmetry": 0.43, "Vzz_axis": "at 32° to its shortest bond (to Zn)", "isotope": "69Ga", "quadrupole_coupling_size_MHz": 17.3, "highest_NQR_line_MHz": 8.92}, "Ga4": {"Vzz_1e21_V_per_m2": 4.0, "asymmetry": 0.0, "Vzz_axis": "at 20° to its shortest bond (to Ga)", "isotope": "69Ga", "quadrupole_coupling_size_MHz": 16.5, "highest_NQR_line_MHz": 8.26}, "Ga5": {"Vzz_1e21_V_per_m2": -4.48, "asymmetry": 0.28, "Vzz_axis": "at 14° to its shortest bond (to Ga)", "isotope": "69Ga", "quadrupole_coupling_size_MHz": 18.5, "highest_NQR_line_MHz": 9.39}, "Ga6": {"Vzz_1e21_V_per_m2": 3.44, "asymmetry": 0.28, "Vzz_axis": "at 85° to its shortest bond (to Zn)", "isotope": "69Ga", "quadrupole_coupling_size_MHz": 14.2, "highest_NQR_line_MHz": 7.21}, "Ga7": {"Vzz_1e21_V_per_m2": -2.48, "asymmetry": 0.86, "Vzz_axis": "at 38° to its shortest bond (to Zn)", "isotope": "69Ga", "quadrupole_coupling_size_MHz": 10.3, "highest_NQR_line_MHz": 5.74}, "Ga8": {"Vzz_1e21_V_per_m2": 2.47, "asymmetry": 0.78, "Vzz_axis": "at 69° to its shortest bond (to Zn)", "isotope": "69Ga", "quadrupole_coupling_size_MHz": 10.2, "highest_NQR_line_MHz": 5.61}, "Ga9": {"Vzz_1e21_V_per_m2": -3.44, "asymmetry": 0.49, "Vzz_axis": "at 18° to its shortest bond (to Zn)", "isotope": "69Ga", "quadrupole_coupling_size_MHz": 14.2, "highest_NQR_line_MHz": 7.39}, "Ga10": {"Vzz_1e21_V_per_m2": -3.52, "asymmetry": 0.3, "Vzz_axis": "at 23° to its shortest bond (to Zn)", "isotope": "69Ga", "quadrupole_coupling_size_MHz": 14.6, "highest_NQR_line_MHz": 7.39}, "Ga11": {"Vzz_1e21_V_per_m2": 2.42, "asymmetry": 0.26, "Vzz_axis": "at 75° to its shortest bond (to Ga)", "isotope": "69Ga", "quadrupole_coupling_size_MHz": 10.0, "highest_NQR_line_MHz": 5.06}}}, "structure": {"cell": {"a": 9.995, "b": 13.836, "c": 8.741, "beta": 126.39}, "sites": [["Ag", "2a", 0.0023, 0, -0.0134], ["Zn", "2a", 0.1929, 0, 0.3924], ["Zn", "4b", 0.0151, 0.4028, 0.1931], ["Zn", "4b", 0.094, 0.097, 0.58], ["Zn", "4b", 0.1163, 0.316, 0.9925], ["Zn", "4b", 0.2084, 0.4014, 0.755], ["Zn", "4b", 0.3, 0.3086, 0.3788], ["Ga", "2a", 0.2249, 0, 0.9205], ["Ga", "2a", 0.4265, 0, 0.8235], ["Ga", "2a", 0.4836, 0, 0.4446], ["Ga", "2a", 0.8063, 0, 0.361], ["Ga", "2a", 0.7466, 0, 0.0321], ["Ga", "4b", 0.0969, 0.2829, 0.4797], ["Ga", "4b", 0.2489, 0.1443, 0.1913], ["Ga", "4b", 0.3003, 0.2109, 0.8908], ["Ga", "4b", 0.3795, 0.1558, 0.601], ["Ga", "4b", 0.4717, 0.3417, 0.7732], ["Ga", "4b", 0.4587, 0.3519, 0.1924]], "relaxed_in": "r²SCAN", "starting_structure": "a calculated one from the Alexandria database"}, "ground_state": {"method": "r²SCAN", "program": "dft", "energy_above_hull_meV_per_atom": 104, "magnetic_order": "none"}, "notes_on_the_results": {"notes": ["At Ga5, a coarser mesh of k-points changes the gradient by 5%.", "At Ga7, a coarser mesh of k-points changes the gradient by 6%.", "At Ga8, a coarser mesh of k-points changes the gradient by 9%.", "At Ga9, a coarser mesh of k-points changes the gradient by 6%.", "At Ga11, a coarser mesh of k-points changes the gradient by 11%.", "By Löwdin's projections, Ga1's p orbital along the axis of Vzz holds 0.81 electrons, and the two across it 0.75 each on average; Ga3's p orbital along the axis of Vzz holds 0.88 electrons, and the two across it 0.72 each on average; Ga5's p orbital along the axis of Vzz holds 0.95 electrons, and the two across it 0.86 each on average. These counts move charge from anions to cations, so they compare only between sites with like neighbours, and to about 0.03 electron. In our tests an imbalance of under 0.2 electron followed the gradient poorly.", "At Ag, Zn1, Zn2, Zn3, Zn4, Zn5 and Zn6, a coarser mesh of k-points may change the gradient by up to a quarter, or by 0.04 × 10²¹ V/m² where it is small.", "Where the asymmetry is near 1, Vzz's sign and axis say little.", "The remaining notes are on the crystal's structure and ground state.", "The crystal's relaxation moved far from the starting structure."]}, "run_times": {"this_property": ["r²SCAN single point with electric field gradients, 2 runs (29 atoms): 71 s (105 k-points) and 2.0 min (6×6×6 k-mesh) on 16 vCPUs (Intel Xeon).", "r²SCAN single point (29 atoms, 192 k-points): 2.5 min on 16 vCPUs (Intel Xeon).", "Together these used 90 vCPU-minutes."]}}